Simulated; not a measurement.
{"formula": "C10H10O6", "space_group": "P-1", "property": "orbital make-up of the electronic states", "method": {"name": "r²SCAN+rVV10, with Löwdin's projections of the states", "program": "our DFT code", "known_error": "In our tests on 61 crystals, our DFT code and VASP agreed within 0.05 eV on a centre and 1 point on a share nine times in ten, but another choice of orbitals often changes a share by 10 to 60% of itself, and typically moves a centre by 0.1 eV, or by 0.3 for an early metal's d and 0.7 for a metal's p."}, "notes": ["Our DFT code projects the states on free atoms' orbitals, made orthogonal by Löwdin's method, and our own script averages over energy, so counts and shares are approximate.", "A shell's centre is the mean energy of the middle 80% of its filled states, over all its element's atoms, and its marks are the means around their 10% and 90% points. Its count includes its share of the bonds, so a formally empty shell has one too.", "Energies are from the valence-band top, and states are counted down to −12 eV. A shell may have gaps between its marks, so its centre is a mean and needn't be a level. Weight in a distant band can pull a mark far out, and the centre too.", "The shares of the highest filled and the lowest empty state are means over any states that are degenerate with them. Those within 0.3 eV can differ, since a flatter band nearby can outweigh that state.", "The rest of the states lies in shells that aren't named, such as most elements' outer s, or in no orbital, as between the atoms.", "The remaining notes are on the crystal's structure and ground state.", "In a crystal of molecules, the gap in r²SCAN+rVV10 was typically 35 to 45% narrower than by G₀W₀ in our tests."], "caution": "Some of these results are doubtful; see the notes after them.", "values": {"filled_shells": {"C 2p": {"electrons_per_atom": 2.5, "centre_eV": -5.67, "lower_mark_eV": -9.6, "upper_mark_eV": -1.4}, "H 1s": {"electrons_per_atom": 0.6, "centre_eV": -6.42, "lower_mark_eV": -10.4, "upper_mark_eV": -3.0}, "O 2p": {"electrons_per_atom": 4.5, "centre_eV": -5.0, "lower_mark_eV": -9.3, "upper_mark_eV": -2.1}}, "shares_within_0.3_eV_of_the_valence_band_top_percent": {"C 2p": 62, "O 2p": 33, "H 1s": 4, "the rest": 1}, "shares_within_0.3_eV_of_the_conduction_band_bottom_percent": {"C 2p": 68, "O 2p": 18, "H 1s": 7, "the rest": 8}, "shares_of_the_highest_filled_state_percent": {"C 2p": 60, "O 2p": 35, "H 1s": 4, "the rest": 1}, "shares_of_the_lowest_empty_state_percent": {"C 2p": 67, "O 2p": 18, "H 1s": 10, "the rest": 5}}, "structure": {"cell": {"a": 6.318, "b": 6.768, "c": 6.662, "alpha": 103.05, "beta": 115.58, "gamma": 107.34}, "sites": [["C", "2i", 0.0269, 0.2081, 0.1295], ["C", "2i", 0.0692, 0.2988, 0.6593], ["C", "2i", 0.1485, 0.5377, 0.8145], ["C", "2i", 0.2169, 0.9558, 0.0752], ["C", "2i", 0.2429, 0.1628, 0.2045], ["H", "2i", 0.2176, 0.0919, 0.6262], ["H", "2i", 0.2329, 0.5557, 1.0039], ["H", "2i", 0.304, 0.6539, 0.8054], ["H", "2i", 0.3882, 0.9259, 0.139], ["H", "2i", 0.4318, 0.2889, 0.3655], ["O", "2i", 0.0718, 0.4183, 0.2665], ["O", "2i", 0.158, 0.8396, 0.5015], ["O", "2i", 0.2728, 0.2574, 0.7211]], "relaxed_in": "r²SCAN+rVV10", "starting_structure": "a measured one from the Crystallography Open Database"}, "ground_state": {"method": "r²SCAN+rVV10", "program": "our DFT code", "energy_above_hull_meV_per_atom": 212, "magnetic_order": "none"}, "notes_on_the_results": {"notes": ["What a shell has below the lowest energy that is counted, as in the 2s bands of N, O and F, is left out, so its count can be short. That limit may run through a band here, so the marks and centres of H 1s may depend on it.", "The remaining notes are on the crystal's structure and ground state.", "Its volume ends 8% smaller than in the measured structure from which it began. The calculation leaves out thermal and zero-point expansion."]}, "run_times": {"this_property": ["Our DFT code, r²SCAN+rVV10 single point with density of states (26 atoms, 5×5×5 k-mesh, 1,100-point k-mesh for the density of states): 79 s on 16 vCPUs (Intel Xeon)."]}}